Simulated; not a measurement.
{"formula": "Ba6Sr2RhPt", "space_group": "Fm-3m", "property": "Bader charges", "method": {"name": "r²SCAN, with Bader's analysis of the density", "program": "our DFT code", "known_error": "In our tests on over 100 crystals, our DFT code's and VASP's mean charges of an element differed by 0.01 e in the median, and by about 0.3 e at most, in perchlorates, where our DFT code's match a calculation with all the electrons."}, "notes": ["A Bader charge is not an oxidation state: in a salt it's usually smaller, and in an alloy it also counts how the atoms share the space.", "Our own script averages the atoms' charges, and gives any maximum of the density on a bond between two like atoms of a non-metal or metalloid to those atoms.", "Electrons between the atoms, as in an electride, count as an atom's unless the density has a maximum there.", "The values leave out spin–orbit coupling."], "structure": {"cell": {"a": 12.608}, "sites": [["Ba", "24e", 0.2472, 0, 0], ["Sr", "8c", 0.25, 0.25, 0.25], ["Rh", "4a", 0, 0, 0], ["Pt", "4b", 0.5, 0.5, 0.5]], "relaxed_in": "r²SCAN", "starting_structure": "a calculated one from the Alexandria database"}, "values": {"mean_charges_e": {"Ba": 0.86, "Sr": -0.73, "Rh": -1.92, "Pt": -1.78}, "mean_basin_volumes_Å3": {"Ba": 40.9, "Sr": 83.0, "Rh": 44.6, "Pt": 45.1}}, "ground_state": {"method": "r²SCAN", "program": "our DFT code", "energy_above_hull_meV_per_atom": 58, "magnetic_order": "none"}, "run_times": {"this_property": ["Our DFT code, r²SCAN single point with Bader charges (10 atoms, 6×6×6 k-mesh): 20 s on 4 vCPUs (AMD EPYC)."]}}